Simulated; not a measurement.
{"formula": "Ca2IrB10", "space_group": "Pbam", "property": "relaxed structure and formation energy", "method": {"name": "r²SCAN", "program": "dft", "known_error": "On alloys and other crystals with few anions or none in our tests, it missed measured formation enthalpies by 0.05 eV per atom and volumes by 1.5% on average. Its competing phases and elements may have used any of our builds. Put on one zero, their energies agreed within 0.13 meV per atom in nine of ten, but about one magnetic run in fifty ended in another state."}, "notes": ["A learned potential took the relaxation's first steps, and DFT finished it. No distortion of lower symmetry was looked for, except any that an order of spins or orbitals brings, so the crystal may be unstable against one.", "The values with spin–orbit coupling rest on a further run, with no atom moved. All the others leave it out.", "The hull is built from a list of measured and predicted phases of these elements, in the same method. Most of those were relaxed by a learned potential and then loosely by DFT, which in a few left the potential's cell as it was.", "In our tests the cohesive energies of 22 transition metals missed by 0.4 eV per atom on average, and a compound carries its elements' errors in proportion.", "The states at the Fermi level are averaged over about 0.1 eV.", "A label such as B1 counts that element's sites, in the structure's order.", "The formation energy is relative to fcc Ca, fcc Ir and α-rhombohedral B.", "Our list of phases has no other structure of this formula, so none was compared."], "values": {"formation_energy_eV_per_atom": -0.478, "energy_above_hull_meV_per_atom": 57, "cohesive_energy_eV_per_atom": 6.11, "band_gap_eV": 0.0, "states_at_fermi_level_per_eV_per_atom": 0.17, "unenhanced_sommerfeld_coefficient_mJ_per_K2_per_mol_of_atoms": 0.39, "density_g_per_cm3": 4.63, "volume_Å3_per_atom": 10.5, "magnetic_order": "none", "formation_energy_with_spin_orbit_eV_per_atom": -0.477, "band_gap_with_spin_orbit_eV": 0.0, "states_at_fermi_level_with_spin_orbit_per_eV_per_atom": 0.17, "dimensions_of_bonding": 3, "is_polar": false, "nearest_neighbours_Å": {"B–B": 1.67, "Ir–B": 2.21, "Ca–B": 2.94}, "neighbours": {"Ca": "20 B at 2.94 to 3.03 Å and 2 Ir at 3.09 Å", "Ir": "8 B (2 at 2.21, 4 at 2.22 and 2 at 2.23 Å) and 4 Ca at 3.09 Å", "B1": "4 B (1 at 1.68, 1 at 1.75 and 2 at 1.79 Å), 1 Ir at 2.21 Å and 4 Ca (2 at 2.94 and 2 at 3.02 Å)", "B2": "4 B (1 at 1.68, 1 at 1.77 and 2 at 1.79 Å), 1 Ir at 2.23 Å and 4 Ca (2 at 2.96 and 2 at 3.00 Å)", "B3": "5 B (1 at 1.68, 3 at 1.75 and 1 at 1.77 Å) and 4 Ca (2 at 2.97 and 2 at 2.98 Å)", "B4": "4 B (1 at 1.67, 1 at 1.75 and 2 at 1.79 Å), 1 Ir at 2.22 Å and 4 Ca (2 at 2.94 and 2 at 3.03 Å)"}, "shortest_distances_of_other_pairs_Å": {"Ca–Ca": 3.89}, "lowest_mixture_of_other_formulas": [{"formula": "CaB6", "space_group": "Pm-3m", "share_of_atoms": 0.808, "formation_energy_eV_per_atom": -0.477, "structure_is_from": "the Materials Project"}, {"formula": "CaIr2B2", "space_group": "Fddd", "share_of_atoms": 0.192, "formation_energy_eV_per_atom": -0.779, "structure_is_from": "the Materials Project"}], "energy_above_that_mixture_meV_per_atom": 57}, "structure": {"cell": {"a": 5.717, "b": 11.414, "c": 4.185}, "sites": [["Ca", "4g", 0.2081, 0.3654, 0], ["Ir", "2b", 0, 0, 0.5], ["B", "4h", 0.0511, 0.1921, 0.5], ["B", "4h", 0.1195, 0.543, 0.5], ["B", "4h", 0.1423, 0.6973, 0.5], ["B", "8i", 0.2165, 0.1181, 0.1991]], "relaxed_in": "r²SCAN", "before_relaxation": {"source": "a calculated one from the Alexandria database", "space_group": "Pbam", "cell": {"a": 5.737, "b": 11.452, "c": 4.203}, "sites": [["Ca", "4g", 0.209, 0.3655, 0], ["Ir", "2b", 0, 0, 0.5], ["B", "4h", 0.0527, 0.1925, 0.5], ["B", "4h", 0.1187, 0.5432, 0.5], ["B", "4h", 0.1414, 0.6973, 0.5], ["B", "8i", 0.2174, 0.1184, 0.199]]}}, "notes_on_the_results": {"notes": ["No lower state came from starting with parallel or opposed spins."]}, "run_times": {"relaxation_and_ground_state": ["The learned potential PET-MAD, first guess at the structure, which DFT may not use (26 atoms): 9 s on 4 vCPUs (AMD EPYC).", "r²SCAN single point (26 atoms, 32 k-points, spin-polarised): 21 s on 4 vCPUs (AMD EPYC).", "r²SCAN single point, 11 runs: from 7 s (26 atoms, 144 k-points, light settings) to 32 s (52 atoms, 81 k-points, spin-polarised, light settings) on 16 vCPUs (AMD EPYC), summing to 2.8 min.", "r²SCAN relaxation (26 atoms, 140 k-points, 7 steps): 16 s on 16 vCPUs (AMD EPYC).", "r²SCAN single point with band energies (26 atoms, 180 k-points, bands at 156 k-points): 20 s on 16 vCPUs (AMD EPYC).", "r²SCAN single point with density of states (26 atoms, 64 k-points, 512-point k-mesh for the density of states): 20 s on 16 vCPUs (AMD EPYC).", "r²SCAN+SOC single point with density of states (26 atoms, 64 k-points, 512-point k-mesh for the density of states): 60 s on 16 vCPUs (AMD EPYC).", "Together these used 78 vCPU-minutes."]}}